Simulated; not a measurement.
{"formula": "CaBi2Ta2O9", "space_group": "Cmc2_1", "property": "point defect", "of": {"defect": "Bi vacancy"}, "method": {"name": "r²SCAN supercell at one k-point, searched from several starting structures in PBEsol, corrected for its size, and set against HSE06's band edges", "program": "VASP 6.6.1, with our DFT code for the band edges and the permittivity, and pydefect 0.10.1 for the correction", "known_error": "This sort of defect wasn't checked systematically, but donors' levels deeper than 0.1 eV were 0.4 eV from measured ones on average, and anion vacancies' 0.6 eV; formation energies were 0.5 eV off for Schottky and Frenkel pairs, nearly all in halides, and a like calculation of neutral oxygen vacancies was 0.8 eV off."}, "notes": ["Charges from +3 to −3 were calculated, in a supercell of 112 atoms whose images lie 11.0 Å apart. There, at one mean-value k-point, away from Γ, VASP relaxed 65 defect structures with PBEsol, and then, with r²SCAN, the best at each charge that the defect held. A relaxation stops, often at its first step in the second functional, once it is predicted to gain under 4 meV more in the first or 8 meV in the second, and that gain is counted. One that runs out of steps may have up to 50 meV left. The size correction (after Kumagai and Oba) uses a static permittivity of 55 to 68 by axis.", "At a charge of −1 or above, the vacancy's holes can bond the anions around it in many ways. So further starting structures brought those anions together, or moved one towards the empty site. The most promising new structures, if any, were also relaxed in r²SCAN, and count where it finds them clearly lower. A still lower one isn't ruled out.", "Each charge's spin was chosen at a k-point that splits degenerate levels, and in PBEsol unless another came close there, so a higher one may be the true one. Only the nearest neighbours are listed, so longer bonds may be left out. In such a compound of Bi and Ta, HSE06's gap may be too wide as well as too narrow, and the levels' depths err with it. The edges' error also passes into the formation energies of charged states, and of those with a shallow or localised carrier.", "The remaining notes are on the crystal's structure and ground state.", "With spin–orbit coupling a gap in r²SCAN is usually too narrow, so it needn't be nearer the real one than the gap without."], "caution": "Some of these results are doubtful; see the notes after them.", "structure": {"cell": {"a": 25.101, "b": 5.435, "c": 5.491}, "sites": [["Ca", "4a", 0, 0.2447, 0], ["Bi", "8b", 0.1989, 0.2213, 0.0418], ["Ta", "8b", 0.0815, 0.2525, 0.4659], ["O", "4a", 0, 0.3274, 0.4297], ["O", "8b", 0.0615, 0.0371, 0.7342], ["O", "8b", 0.0858, 0.4483, 0.1515], ["O", "8b", 0.1543, 0.1722, 0.4522], ["O", "8b", 0.251, 0.484, 0.2635]], "relaxed_in": "r²SCAN", "starting_structure": "a measured one from the Crystallography Open Database"}, "values": {"host_band_gap_eV": 4.25, "stable_charges": [3, 2, 1, -3], "further_charges_may_be_stable": true, "transition_levels": [{"charges": "+3/+2", "above_valence_band_eV": 0.69, "below_conduction_band_eV": 3.56}, {"charges": "+2/+1", "above_valence_band_eV": 1.11, "below_conduction_band_eV": 3.14}, {"charges": "+1/-3", "above_valence_band_eV": 1.44, "below_conduction_band_eV": 2.81}], "formation_energy_with_fermi_level_at_valence_band_top_eV": {"+3": 1.13, "+2": 1.83, "+1": 2.93, "0": 4.73, "-1": 6.63, "-3": 8.69}, "formation_energy_with_fermi_level_in_mid_gap_eV": 2.31, "growth_for_these_energies": {"favours_the_defect": "most", "chemical_potentials_from_elements_at_0_K_eV": {"Bi": -1.79}, "in_equilibrium_with": ["O₂ gas at 1000 K and 1 bar", "solid CaTa₂O₆ from the Materials Project"]}, "opposite_growth": {"chemical_potentials_from_elements_at_0_K_eV": {"Bi": 0.0}, "in_equilibrium_with": ["elemental Bi"], "adds_to_formation_energy_eV": 1.79}, "unpaired_electrons": {"+3": 0, "+2": 1, "+1": 2, "-3": 0}, "capture_of_a_carrier": {"charge_before": 1, "captures": "electron", "zero_phonon_line_eV": 2.46, "relaxation_energy_eV": 1.54, "mean_phonon_energy_meV": 84, "huang_rhys_factor": null, "classical_barrier_to_nonradiative_capture_eV": 0.14, "emission_peak_if_radiative_eV": 0.92, "emission_width_at_300_K_eV": 0.88}}, "ground_state": {"method": "r²SCAN", "program": "our DFT code", "energy_above_hull_meV_per_atom": 0, "magnetic_order": "none"}, "notes_on_the_results": {"notes": ["Aligned by the mean electrostatic potential, HSE06's valence-band top lies 0.54 eV below r²SCAN's, and its conduction-band bottom 0.28 eV above r²SCAN's, whose gap is 3.43 eV with the supercell's settings. These values leave out spin–orbit coupling, which narrows the ground state's gap by 0.15 eV. Unless it is said below, a deep level stays put while those edges move, so its depth changes by that edge's shift.", "The level (+1/−3) takes more than one electron at once (negative U), and there the charge 0 lies 0.36 eV higher, −1 lies 0.82 eV higher and −2 lies 0.47 eV higher with its hole self-trapped (and its self-interaction taken out).", "At a charge of −3, its 6 nearest O (at first 2.17 to 2.57 Å away) move by 0.1 to 0.3 Å outwards. At a charge of +1, with two unpaired electrons and 94% of the atoms' spin on two O, one O atom nearby moves 1.4 Å towards the site, and then has 1 O at 1.22 Å, while one other O atom moves 0.8 Å towards the site. At a charge of +2, with one unpaired electron and 87% of the atoms' spin on three O, one O atom nearby moves 2.4 Å, into the empty site, and then has 2 O at 1.34 to 1.37 Å. At a charge of +3, one O atom nearby moves 1.9 Å, into the empty site, and then has 2 O at 1.40 to 1.46 Å, while one other O atom moves 1.6 Å towards the site, and 4 atoms have between them formed 3 O–O bonds of 1.40 to 1.46 Å.", "At a charge of +1 the defect can capture an electron from the conduction-band bottom, which frees 2.46 eV. The atoms then move, by 6.1 amu^½ Å in mass-weighted distance, and give 1.54 eV to phonons, so the emission peaks at 0.92 eV. Of that relaxation, 0.30 eV is the correction for the cell's size, mostly for the ions' polarisation beyond it. The motion and its forces are only those within the cell. By the forces that set off that motion, the phonons' mean energy is 84 meV, and so the Huang–Rhys factor is 18. That makes the band 0.85 eV wide at half its height in the cold, and 0.88 eV at 300 K. The two states' parabolas cross 0.14 eV up, which is the classical barrier to capture without light. Any error in HSE06's gap passes into these energies. This capture is at the level (+1/0), 1.80 eV above the valence-band top and 2.46 eV below the conduction-band bottom. That isn't among the levels above, since the state at a charge of 0 misses being stable by 0.36 eV where it comes nearest. In that state, with one unpaired electron and 66% of the atoms' spin on one O, one O atom nearby moves 1.5 Å towards the site, and then has 1 O at 1.36 Å. Stiff modes rule the phonons' mean energy, and far softer ones the atoms' motion, so that Huang–Rhys factor can't be trusted. In our tests in GaN, this method's emission peaks were 0.15 to 0.9 eV too low.", "With the Fermi level at the conduction-band bottom, Ca on Bi's site and a distant vacancy of Ca together cost 0.9 eV less, so there this vacancy may turn into such a pair.", "With the Fermi level at the valence-band top, the formation energy is 7.72 eV at a charge of −2. By these runs that charge is never stable.", "O₂ is taken as no richer than at 1000 K and 1 bar, and all else is at 0 K. With the Fermi level less than 1.35 eV below the conduction-band bottom its energy is below zero, so it would form until it had pushed the Fermi level back.", "The remaining notes are on the crystal's structure and ground state.", "Learned potentials relaxed some other structures of this formula and put them higher, and DFT didn't calculate them, so one may still be lower.", "Without spin–orbit coupling, a wide gap in r²SCAN of an oxide of Bi is typically within about 10% of the measured edge of absorption."]}, "run_times": {"this_property": ["Our DFT code, r²SCAN single point (28 atoms, 36 k-points): 22 s on 4 vCPUs (AMD EPYC).", "Our DFT code, HSE06 single point with band energies (28 atoms, 20 k-points, bands at 2 k-points): 2.3 min on 16 vCPUs (AMD EPYC).", "Our DFT code, r²SCAN single point with band energies (28 atoms, 72 k-points, bands at 4 k-points): 21 s on 16 vCPUs (AMD EPYC).", "Our DFT code, r²SCAN DFPT Γ-point phonons, permittivity and Born charges with their ground state (28 atoms, 36 k-points, further k-points of its own for the field's response): 5.5 min on 4 vCPUs (Intel Xeon 6975P-C).", "Our DFT code, r²SCAN DFPT Γ-point phonons with their ground state (28 atoms, 100 k-points): 2.7 min on 16 vCPUs (AMD EPYC).", "pydefect, finite-size charge corrections, 80 runs: 2 to 8 s each on 4 vCPUs, summing to 3.7 min.", "Its runs, timed or not, include those on the perfect crystal, and any on an element, but not those behind its hull of competing phases."]}}